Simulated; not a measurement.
{"step": "H in the O vacancy + H on a nearby anion → the vacancy + H₂, in a cell of charge +2", "site": "a vacancy of O", "place": "2.0 Å into the amorphous In₃GaZn₂O₈ from interface 2, amorphous In₃GaZn₂O₈ over amorphous HfO₂", "stack": "amorphous HfO₂ on amorphous In₃GaZn₂O₈", "series": ["the reactions of one O vacancy (at O133, a vacancy of O) in a stack of amorphous HfO₂ on amorphous In₃GaZn₂O₈, by the reagent", "the step H in the O vacancy + H on a nearby anion → the vacancy + H₂, in a cell of charge +2, at the O vacancy of amorphous In₃GaZn₂O₈ in a stack of amorphous HfO₂ on amorphous In₃GaZn₂O₈, by its depth at interface 2, amorphous In₃GaZn₂O₈ over amorphous HfO₂", "H in the O vacancy + H on a nearby anion → the vacancy + H₂, in a cell of charge +2, at the vacancy that O133 leaves in a stack of amorphous HfO₂ on amorphous InGa₃Zn₂O₈, and in stacks made from the same glass, by the channel's share of In among In and Ga"], "model": "The clean cell has 260 atoms and is 11.0 × 11.0 Å in the plane. It repeats 14 Å of amorphous In₃GaZn₂O₈ and 12 Å of amorphous HfO₂, with no vacuum. The periodic stack has 14 Å of amorphous In₃GaZn₂O₈ and 12 Å of amorphous HfO₂, with two abrupt interfaces and no hydrogen. Both glasses were melted and quenched together, with walls to keep their cations from mixing, on the learned potential NEP89, and then annealed on the learned potential PET-MAD, while a restraint kept the layers from polarising along the normal. This one was chosen from 8 that r²SCAN relaxed, by their energies, gaps, built-in fields and odd coordinations. It was quenched as InGaZnO₄, and In then replaced half of the Ga, evenly in depth and on the sites with more neighbours. r²SCAN aged it by keeping whichever of 812 local disturbances lowered it, and relaxed its atoms and its period at a fixed area. The glass rearranged on that replacement, with atoms moving by up to 2.3 Å, so a site may have other neighbours than in the InGaZnO₄ stack. The disorder of so small a cell leaves a built-in field of about 0.4 V/nm in the amorphous In₃GaZn₂O₈, in r²SCAN. It is one model of many possible local structures.", "method": "Plane-wave PAW DFT in our DFT code, with waves that fade out about a cutoff of 510 eV and end at 561, the one k-point (¼, ¼, ¼) and 0.01 eV of Gaussian smearing. A model of springs sketched routes for this step, with its possible partners and the sides from which they meet. A learned potential followed those, and proposed 4 routes. The meta-GGA r²SCAN took a single point at each one's top, and relaxed the ends of the lowest 3, with all atoms free in a fixed lattice. It ran a climbing-image nudged elastic band of five inner images on 2 of them, and the one with about the lowest top is given, with a preference for the named bonds and for low ends. The screened hybrid HSE06 then relaxed that route's ends and band again. The values in the double range-separated hybrid HISS are single points on HSE06's structures. A charge's periodic images are removed by this study's own solution of Komsa and Pasquarello's model for layered dielectrics. A band edge is the bulk's in the same functional, lined up by the potential in its layer. Every functional's start, top and end were solved with a search for lower electronic states. This is one step at one site of one model, and another mechanism can be lower. The energies have no vibrations, tunnelling or temperature.", "known_errors": "Against 10 measured activation energies of H₂'s reaction with dangling bonds and of the H's loss, with zero-point terms, HSE06 was 0.35 eV off on average (16% of their size). That missed our marks, but beat predicting no change between like cases. The others' mean misses were: HISS 0.36 eV (17%), r²SCAN 0.39 eV (18%). At the Si and Ge of a channel, its barriers counted from H₂ in the gas were on average 0.33 eV too low (21%), and its energies to free an H atom 0.48 eV too high (18%). Some of the measured barriers count from H₂ dissolved in the oxide, which could move that first error by 0.1 eV (6%) either way. Those are all in Si, SiGe, SiC or SiO₂, and no other material's, passivant's or step's energy was checked. In 162 cases drawn at random, a wider search from another seed found a top over 0.1 eV lower in r²SCAN for 11, by up to 1.05 eV (65% of its barrier). In 124 cases, VASP's r²SCAN barrier on the same structures differed by 0.01 eV on average (0.9%).", "notes": ["An H lies between its bonds at only one of HSE06's and r²SCAN's tops. So r²SCAN's zero-point terms may not suit the hybrids' barriers, and neither the hybrids' rates nor an isotope ratio is given."], "conventions": "The reaction energy is the end's less the start's. Each is this route's own local minimum, with the reactants or the products side by side, and their lowest form can lie well under it. Atoms keep their numbers in the clean stack, but for added ones and the site's own H, which follow those, and z runs across the layers. Each near atom is given in one periodic image, so a bond may cross the cell's edge. An IAO charge is an atom's charge in our DFT code's intrinsic atomic orbitals. This thin cell's gap is wider than the bulk's, so it can hold a carrier on atoms that it would leave in a thick layer.", "bonds_in_HSE06": {"broken": ["Ga7–H261", "Ga10–H261", "Zn49–O98", "Zn53–O67", "O98–H262", "O99–Hf149", "O99–Hf162"], "formed": ["Zn53–O99", "O98–Hf169", "H261–H262"]}, "barrier_eV": {"HSE06": 1.32, "HISS": 1.36, "r²SCAN": 1.3}, "reverse_barrier_eV": {"HSE06": 0.15, "HISS": 0.29, "r²SCAN": 0.1}, "reaction_energy_eV": {"HSE06": 1.17, "HISS": 1.07, "r²SCAN": 1.2}, "agreement_of_the_functionals": {"spread_of_the_barrier": "0.06 eV, or 5% of HSE06's barrier", "all_give_the_reaction_energy_one_sign": true}, "paths": {"HSE06": {"distance_along_it_angstrom": [0.0, 0.67, 1.31, 1.93, 2.76, 3.67, 4.59], "uncorrected_energy_eV": [0.0, 0.06, 0.44, 1.28, 1.13, 1.26, 1.1], "lengths_angstrom": {"Ga7–H261": [1.93, 1.91, 1.81, 2.01, 2.4, 2.4, 2.49], "Ga10–H261": [1.72, 1.76, 2.24, 2.61, 2.67, 2.68, 2.72], "In38–H261": [2.26, 2.35, 2.42, 2.4, 2.49, 2.5, 2.45], "Zn43–H261": [3.55, 3.34, 3.01, 2.82, 2.49, 2.47, 2.43], "Zn49–O98": [2.22, 2.28, 2.27, 2.16, 2.13, 2.29, 3.16], "Zn53–O67": [2.03, 2.04, 2.03, 2.04, 2.05, 2.38, 2.46], "Zn53–O99": [3.21, 3.13, 3.17, 3.19, 3.18, 2.26, 2.11], "O98–Hf169": [3.63, 3.46, 3.41, 3.36, 3.23, 2.97, 2.26], "O98–H262": [0.97, 0.97, 0.98, 1.44, 2.11, 2.15, 2.43], "O99–Hf149": [2.37, 2.44, 2.43, 2.4, 2.42, 3.14, 3.37], "O99–Hf162": [2.74, 2.73, 2.76, 2.75, 2.75, 2.85, 3.19], "H261–H262": [2.21, 1.99, 1.52, 0.88, 0.76, 0.76, 0.76]}}, "r²SCAN": {"distance_along_it_angstrom": [0.0, 0.79, 1.53, 2.28, 2.97, 3.44, 4.17], "uncorrected_energy_eV": [0.0, 0.15, 0.94, 1.14, 1.2, 1.25, 1.14], "lengths_angstrom": {"Ga7–H261": [1.91, 1.87, 1.9, 2.23, 2.4, 2.44, 2.51], "Ga10–H261": [1.72, 1.86, 2.49, 2.64, 2.68, 2.69, 2.72], "In38–H261": [2.26, 2.37, 2.41, 2.45, 2.49, 2.49, 2.45], "Zn43–H261": [3.58, 3.28, 2.92, 2.66, 2.49, 2.47, 2.44], "Zn49–O98": [2.21, 2.26, 2.2, 2.11, 2.16, 2.45, 3.13], "Zn53–O67": [2.04, 2.04, 2.04, 2.05, 2.16, 2.37, 2.46], "Zn53–O99": [3.17, 3.12, 3.15, 3.17, 2.66, 2.26, 2.12], "O98–Hf169": [3.61, 3.42, 3.43, 3.25, 3.09, 2.79, 2.27], "O98–H262": [0.98, 0.97, 1.12, 1.91, 2.13, 2.24, 2.45], "O99–Hf149": [2.41, 2.46, 2.45, 2.42, 2.89, 3.15, 3.32], "O99–Hf162": [2.67, 2.67, 2.67, 2.67, 2.66, 2.82, 3.1], "H261–H262": [2.21, 1.84, 1.13, 0.77, 0.76, 0.76, 0.76]}}}, "hydrogen's_vibrations_in_r²SCAN": {"moving_atoms_with_all_others_held": ["H261", "H262"], "harmonic_modes_per_cm": {"start": [609, 729, 1014, 1154, 1442, 3463], "top": [295, 468, 632, 691, 858, 4088], "end": [290, 438, 604, 685, 828, 4127]}, "note": "The top's unstable mode needs atoms that are held here, so it isn't among these, and the top's zero-point term keeps a mode too many.", "zero_point_energy_to_add_eV": {"barrier": {"H": -0.086, "D": -0.061}, "reverse_barrier": {"H": 0.004, "D": 0.003}, "reaction_energy": {"H": -0.089, "D": -0.063}}}, "rates": {"about": "Estimates as (kT/h) exp(−barrier/kT), with any zero-point term above, and with no entropy or tunnelling. They are for atoms that already lie as at that end, so the supply of a reactant isn't in them. A barrier under 0.15 eV has none, nor has a path with no top between its ends, or an end that is held or that lies over a dip. The isotope ratio is from the harmonic partition functions of the modes above. An error of 0.1 eV is a factor of 18 at 125 °C, and of 6 at 400 °C.", "forward at 125 °C": {"log10_per_second": {"r²SCAN": -2.4}}, "forward at 400 °C": {"log10_per_second": {"r²SCAN": 4.1}}}, "electrons_in_HSE06": {"gap of amorphous In₃GaZn₂O₈, eV": 2.26, "start": {"iao_charges": {"H261": -0.2, "H262": 0.37, "Ga10": 0.96, "Ga7": 1.01, "Zn43": 1.48, "In38": 1.19, "O98": -0.84}}, "top": {"iao_charges": {"H261": -0.15, "H262": 0.2, "Ga10": 1.07, "Ga7": 1.02, "Zn43": 1.48, "In38": 1.18, "O98": -0.94}}, "end": {"iao_charges": {"H261": 0.04, "H262": 0.04, "Ga10": 1.07, "Ga7": 1.04, "Zn43": 1.48, "In38": 1.17, "O98": -0.85}}}, "ends_in_HSE06": {"start": [{"atom": "H261", "bonds_angstrom": {"Ga10": 1.717, "Ga7": 1.931}, "bond_angles_degrees": [103.6]}, {"atom": "H262", "bonds_angstrom": {"O98": 0.971}}, {"atom": "Ga10", "bonds_angstrom": {"H261": 1.717, "O222": 1.831, "O233": 1.851, "O203": 1.873, "O107": 2.102}}, {"atom": "Ga7", "bonds_angstrom": {"O74": 1.815, "O107": 1.836, "O181": 1.86, "O225": 1.913, "H261": 1.931}}, {"atom": "Zn43", "bonds_angstrom": {"O69": 1.893, "O81": 1.997, "O228": 2.049, "O245": 2.141}, "bond_angles_degrees": [89.9, 99.3, 99.6, 107.8, 126.8, 137.9]}, {"atom": "In38", "bonds_angstrom": {"O203": 2.059, "O134": 2.084, "O98": 2.188, "O228": 2.235, "O62": 2.344}}, {"atom": "O98", "bonds_angstrom": {"H262": 0.971, "In38": 2.188, "Zn49": 2.218, "Hf148": 2.315}, "bond_angles_degrees": [89.5, 94.6, 97.5, 101.2, 125.8, 138.3]}], "end": [{"atom": "H261", "bonds_angstrom": {"H262": 0.757}}, {"atom": "H262", "bonds_angstrom": {"H261": 0.757}}, {"atom": "Ga10", "bonds_angstrom": {"O222": 1.804, "O203": 1.814, "O233": 1.837, "O107": 1.878}, "bond_angles_degrees": [87.2, 95.4, 101.8, 105.8, 134.7, 137.9]}, {"atom": "Ga7", "bonds_angstrom": {"O107": 1.789, "O74": 1.792, "O181": 1.843, "O225": 1.844}, "bond_angles_degrees": [94.2, 95.9, 103.3, 103.6, 116.3, 133.9]}, {"atom": "Zn43", "bonds_angstrom": {"O69": 1.903, "O81": 1.964, "O228": 2.063, "O245": 2.169}, "bond_angles_degrees": [88.7, 100.0, 100.2, 105.6, 127.1, 140.1]}, {"atom": "In38", "bonds_angstrom": {"O98": 2.014, "O203": 2.066, "O134": 2.071, "O228": 2.245, "O62": 2.339}}, {"atom": "O98", "bonds_angstrom": {"In38": 2.014, "Hf148": 2.094, "Hf169": 2.257}, "bond_angles_degrees": [92.9, 107.6, 152.5]}]}, "near_atoms_in_HSE06_angstrom": {"start": {"H262": [0.63, -0.64, 0.0], "H261": [-1.12, 0.67, 0.29], "O98": [1.23, 0.02, -0.37], "In38": [0.78, 1.75, 0.89], "O74": [-0.83, -1.01, -1.86], "Ga7": [-2.2, -0.5, -0.79], "Hf148": [1.02, -0.6, -2.6], "O228": [1.75, 0.31, 2.3], "O81": [0.72, -2.54, 1.06], "Zn43": [0.6, -1.34, 2.66], "Zn49": [2.92, -0.5, 0.96], "O181": [-2.2, -1.83, 0.51], "O203": [-0.83, 2.64, 1.8], "O107": [-3.43, 0.84, -0.56], "Ga10": [-2.23, 1.87, 0.82], "O86": [-0.15, 1.79, -2.91], "O69": [-0.96, -0.5, 3.32], "Zn46": [2.24, -2.91, -0.26], "O62": [0.54, 3.45, -0.71], "O99": [2.18, -2.16, -2.07], "In36": [-2.81, -1.13, 2.54], "O94": [2.46, 1.0, -2.63], "O134": [2.46, 2.9, 1.34], "O225": [-3.41, -1.47, -1.91], "O110": [4.09, 0.73, 0.08], "Hf169": [1.52, 2.88, -2.59], "O233": [-2.53, 3.26, -0.37], "O222": [-3.35, 1.33, 2.16], "Hf150": [-1.83, -2.67, -2.87], "Zn53": [4.09, 0.4, -1.79], "In22": [-0.24, 0.8, 4.8], "Zn54": [1.31, -4.03, 2.43], "O245": [0.63, -3.05, 3.94], "In13": [-5.02, 0.66, 0.94], "Hf149": [1.24, -4.21, -2.82], "O231": [-5.01, 2.74, 0.12], "O67": [5.37, 1.73, -2.64], "Hf162": [4.48, -2.85, -3.41]}, "top, those over 0.1 Å from the start": {"H262": [0.0, 0.0, 0.0], "H261": [-0.72, 0.09, 0.49], "O98": [1.3, 0.28, -0.57], "In38": [0.89, 1.85, 0.79], "Ga7": [-2.13, -0.59, -0.78], "Zn43": [0.59, -1.27, 2.57], "Zn49": [2.8, -0.45, 0.8], "O181": [-2.24, -1.94, 0.49], "O203": [-0.83, 2.58, 1.67], "O107": [-3.09, 0.89, -0.41], "Ga10": [-2.39, 2.06, 0.89], "O86": [-0.05, 1.76, -2.91], "O94": [2.72, 1.15, -2.88], "O134": [2.52, 2.97, 1.36], "O233": [-2.58, 3.4, -0.36], "O222": [-3.41, 1.44, 2.25], "O231": [-4.95, 2.67, 0.08], "O67": [5.48, 1.69, -2.62]}, "end, those over 0.1 Å from the start": {"H262": [-0.34, -0.05, 0.4], "H261": [-0.68, 0.05, 1.07], "O98": [1.27, 1.11, -1.01], "In38": [0.88, 1.92, 0.79], "O74": [-0.78, -1.03, -1.78], "Ga7": [-2.21, -0.61, -0.78], "Hf148": [0.93, -0.29, -2.53], "O228": [1.74, 0.37, 2.16], "Zn49": [3.04, -0.48, 1.06], "O203": [-0.86, 2.61, 1.68], "O107": [-3.04, 0.92, -0.39], "Ga10": [-2.43, 2.13, 0.91], "O86": [-0.1, 1.73, -3.07], "Zn46": [2.22, -2.71, -0.3], "O62": [0.5, 3.68, -0.7], "O99": [2.36, -1.42, -1.71], "O94": [2.82, 1.25, -3.0], "O134": [2.54, 3.01, 1.36], "Hf169": [1.53, 2.81, -2.48], "O233": [-2.65, 3.46, -0.34], "O222": [-3.44, 1.46, 2.25], "Zn53": [3.84, 0.07, -1.79], "Zn54": [1.39, -3.97, 2.46], "Hf149": [1.21, -4.38, -2.84], "O67": [5.5, 1.69, -2.63], "Hf162": [4.6, -2.85, -3.47]}}, "other_routes_in_r²SCAN": ["Its top lies 0.36 eV over the given one's."], "run_times": ["r²SCAN relaxation in our DFT code (260 atoms): 135 s on 16 vCPUs (AMD EPYC).", "r²SCAN single point with a search for lower states in our DFT code, 4 runs (260 to 261 atoms): 188 to 395 s each on 32 vCPUs (AMD EPYC, Intel Xeon).", "sketches of the reaction's routes from a model of springs: 5 s on 2 vCPUs (AMD EPYC).", "searches for saddles and their ends with a learned potential, and not DFT (261 atoms): 63 s on one shared H100.", "r²SCAN single point in our DFT code, 4 runs (261 atoms): 86 to 176 s each on 16 vCPUs (AMD EPYC, Intel Xeon).", "r²SCAN relaxation of a reaction's end in our DFT code, 6 runs (261 atoms): 191 to 720 s each on 16 vCPUs (AMD EPYC, Intel Xeon).", "r²SCAN elastic band in our DFT code, 2 runs (261 atoms): 844 to 2,746 s each on 32 vCPUs (Intel Xeon).", "HSE06 relaxation in our DFT code (260 atoms): 35 s on one H200.", "HSE06 single point with a search for lower states in our DFT code (260 atoms): 1,199 s on 32 vCPUs (AMD EPYC).", "HSE06 relaxation of a reaction's end in our DFT code, 2 runs (261 atoms): 20 to 24 s each on one H200.", "HSE06 elastic band in our DFT code (261 atoms): 167 s on one H200.", "HSE06 single point with a search for lower states in our DFT code, 3 runs (261 atoms): 59 to 69 s each on one H200.", "HISS single point with a search for lower states in our DFT code, 3 runs (261 atoms): 80 to 84 s each on one H200.", "HISS single point with a search for lower states in our DFT code (260 atoms): 1,479 s on 32 vCPUs (AMD EPYC).", "r²SCAN displacements of hydrogen in our DFT code, 3 runs (261 atoms): 420 to 741 s each on 16 vCPUs (AMD EPYC, Intel Xeon)."]}